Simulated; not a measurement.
{"formula": "La3YSn2", "space_group": "Ibam", "property": "magnetic ground state among collinear orders", "method": {"name": "r²SCAN", "program": "dft", "known_error": "On metals with no moment on V to Ni or in an f shell in our tests, it told rightly whether a magnet has a net moment or is an antiferromagnet in 4 of 7, gave moments to 7 of 18 that have no magnetic order, and made weak magnets' moments several times too large. Its competing phases and elements may have used any of our builds. Put on one zero, their energies agreed within 0.13 meV per atom in nine of ten, but about one magnetic run in fifty ended in another state."}, "notes": ["The moments are spins alone, and a site's is that within a sphere whose radius is about 0.4 of its atom's shortest bond.", "A label such as La1 counts that element's sites, in the structure's order.", "The values with spin–orbit coupling rest on a further run, with no atom moved and the spins started along c. All the others leave it out.", "The polarisation is averaged over about 0.1 eV.", "r²SCAN can give a metal moments that are too large, or that the real one lacks, and can choose the wrong order."], "caution": "Some of these results are doubtful; see the notes after them.", "structure": {"cell": {"a": 6.727, "b": 17.713, "c": 6.753}, "sites": [["La", "4a", 0, 0, 0.25], ["La", "8j", 0.2499, 0.1801, 0], ["Y", "4b", 0.5, 0, 0.25], ["Sn", "8j", 0.2391, 0.3697, 0]], "relaxed_in": "r²SCAN", "starting_structure": "a calculated one from the Alexandria database"}, "values": {"magnetic_order": "ferromagnetic", "kind_of_order_is_decided_in_this_method": true, "net_moment_μB_per_formula_unit": 3.61, "magnetisation_T": 0.21, "site_moments_μB": {"La1": 0.52, "La2": 0.32, "Y": 0.49, "Sn": -0.03}, "spin_polarisation_at_fermi_level_percent": 39, "with_spin_orbit": {"sizes_of_spin_moments_μB": {"La": {"from": 0.32, "to": 0.53}, "Y": 0.5}, "net_spin_moment_μB_per_formula_unit": 3.68}, "without_it_on_the_same_k_points": {"sizes_of_spin_moments_μB": {"La": {"from": 0.32, "to": 0.53}, "Y": 0.5}, "net_spin_moment_μB_per_formula_unit": 3.68}, "list_of_orders": [{"order": "parallel spins", "energy_meV_per_magnetic_atom": 0}, {"order": "spins opposed in all of the La2–La2 pairs at 7.22 Å (0.2 μB on only 2/3 of the La and 0.1 μB on Y)", "energy_meV_per_magnetic_atom": 10.3}, {"order": "spins opposed in half of the La1–Y pairs at 3.36 Å, none of the La1–La1 pairs at 3.38 Å and half of the La2–La2 pairs at 7.22 Å (0.2 μB on only 2/3 of the La and 0.3 μB on Y)", "energy_meV_per_magnetic_atom": 23}]}, "ground_state": {"method": "r²SCAN", "program": "dft", "energy_above_hull_meV_per_atom": 26}, "notes_on_the_results": {"notes": ["By their coarse meshes of k-points, the list's energies can be several meV off.", "This is the lowest state found from 23 collinear starts. The list's distances and energies, per La or Y atom, are from rougher runs with fewer k-points, on the structure relaxed from parallel spins. With the two compared states relaxed and with the full k-points, the best other state lies 9.3 meV per La or Y atom higher. The list leaves out further states, from +25 up."]}}